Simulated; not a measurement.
{"reaction": "P(vinyl)3 → PH(vinyl)2 + C2H2", "what": "β-Hydride elimination from vinyl in trivinylphosphine, in the gas", "ligands": {"vinyl": "vinyl"}, "about": "Each species is calculated as one uncharged molecule in vacuum, in its lowest form found, whatever its form in a real solid, liquid or vapour. Molecules are chosen to fill series, and some have never been made.", "series": ["β-Hydride elimination from vinyl in M(vinyl)3, in the gas", "β-Hydride elimination from X in PX3, in the gas"], "method": {"program": "Our DFT code, in Gaussian basis sets, with all electrons and scalar relativity (X2C).", "structures": "Shapes, conformers and spins were searched with the learned potential OrbMol-v2. The lowest few of each spin were then relaxed in PBE0-D3(BJ), which also gave the harmonic vibrations. That used x2c-TZVPPall on C and H, and the energies' basis on other atoms.", "energies": "Single points on those structures, each with a search for lower electronic states, in x2c-TZVPPall (quadruple zeta from K on) with added diffuse functions, and with no counterpoise correction. Open shells are unrestricted, and so is a singlet where that lowers it. Each species has the spin that is lowest in ωB97M-V, which is the main method. ωB97M(2) is a double hybrid.", "CCSD(T)": "On restricted Hartree–Fock orbitals, in x2c-TZVPPall, plus MP2's change on going to x2c-QZVPPall with added diffuse functions. Hf to Hg instead have cc-pwCVTZ-PP and cc-pwCVQZ-PP, with core potentials. The valence is correlated, with any shells just under it, and the rest is frozen. It isn't extrapolated to a complete basis.", "ωB97M-V in PySCF": "A repeat in a second code, PySCF, on the same structures, in def2-TZVPPD, which has core potentials beyond Kr and otherwise no relativity.", "thermal_terms": "An ideal gas at 1 bar, of rigid rotors with PBE0-D3(BJ)'s unscaled harmonic vibrations. The entropy of modes under about 100 cm⁻¹ is damped by Grimme's formula. Only one conformer counts, so entropies and free energies of floppy molecules are rough. All the methods share these terms, and the spin–orbit shift.", "charges_and_bond_orders": "Intrinsic charges and spin populations come from our DFT code's own form of intrinsic atomic orbitals, and bond orders are Wiberg–Mayer indices in similar orbitals.", "spin_orbit_coupling": "Only degenerate radicals' first-order lowering is counted, from their PBE0 orbitals, or for a free atom from our DFT code's built-in PBE atom."}, "check_against_measurements": "This kind of step is unchecked, as the check had no such case. On 16 measured enthalpies of reductive elimination (of H2, CH4, SiH4 or a halogen, mostly from groups 13 and 14), ωB97M-V is off by a mean of 11 kJ/mol (3.7%), and passes the marks that were set beforehand.", "check_of_the_search": "Of 139 random reactions that were searched again, with 2.5 times the effort and other random starts, 0 of 263 species and 2 of 32 saddles came out over 4 kJ/mol lower. The largest fall in a barrier was 41 kJ/mol (13%). The reaction enthalpies moved by a mean of 0.1 kJ/mol (0.04%). That leaves out 1 whose repeat hadn't ended.", "products_less_reactants": {"enthalpy_at_298_K_kJ_per_mol": {"ωB97M-V": 165.2, "PBE0-D3(BJ)": 188.0, "r²SCAN-D4": 180.0, "ωB97M(2)": 162.3, "CCSD(T)": 159.8, "ωB97M-V in PySCF": 166.0}, "agreement": "The 6 values agree on its sign. They span 28 kJ/mol, or 17% of ωB97M-V's.", "its_parts_kJ_per_mol": {"ωB97M-V electronic energy": 180.5, "spin–orbit shift": 0.0, "PBE0-D3(BJ) zero-point energy": -18.6, "heating to 298 K": 3.3}, "PBE0-D3(BJ)_entropy_at_298_K_J_per_mol_K": 155, "ωB97M-V_Gibbs_energy_at_1_bar_kJ_per_mol": {"298 K": 119, "500 K": 87, "700 K": 54}, "D3(BJ)_dispersion's_part_of_PBE0's_value_kJ_per_mol": 11.0}, "barrier": {"path": "One step, in the reactant's spin, in which a hydrogen moves from the ligand's β carbon to the centre, through a four-membered ring. No other mechanism was searched, and one may be faster.", "search": "It's the lowest found in 48 tries with the learned potential OrbMol-v2, refined in PBE0-D3(BJ). Only the potential's own saddle, which lies close by, was followed downhill to both sides.", "check_against_measurements": "This reaction counts as unchecked, as the check had too few cases like it. A check on 9 measured activation energies (of β-hydride elimination from alkyls of B, Al and Ga, and of the decay of SiH4, Si2H6 and GeH4) missed its marks, as only 5 gave a saddle in PBE0. With ωB97M-V added for such saddles, 9 of the same cases give one, and ωB97M-V is off by a mean of 10 kJ/mol (6.3%), and most on Si2H6, whose saddle lies under its products. Its changes between like molecules are 83% off, and too few are clear for a verdict.", "from_the_separate_reactants_to_the_saddle_without_tunnelling": {"enthalpy_at_298_K_kJ_per_mol": {"ωB97M-V": 292.9, "PBE0-D3(BJ)": 278.4, "r²SCAN-D4": 271.3, "ωB97M(2)": 292.9, "CCSD(T)": 292.0, "ωB97M-V in PySCF": 292.6}, "agreement": "The 6 values agree on its sign. They span 22 kJ/mol, or 7% of ωB97M-V's.", "its_parts_kJ_per_mol": {"ωB97M-V electronic energy": 309.6, "spin–orbit shift": 0.0, "PBE0-D3(BJ) zero-point energy": -16.2, "heating to 298 K": -0.6}, "PBE0-D3(BJ)_entropy_at_298_K_J_per_mol_K": -4, "ωB97M-V_Gibbs_energy_at_1_bar_kJ_per_mol": {"298 K": 294, "500 K": 295, "700 K": 296}, "D3(BJ)_dispersion's_part_of_PBE0's_value_kJ_per_mol": -0.3}, "saddle_in_PBE0-D3(BJ)": {"imaginary_wavenumber_cm⁻¹": 941, "breaking": [{"bond": "C–H", "length_Å": 1.854, "order": 0.21}, {"bond": "P–C", "length_Å": 1.748, "order": 1.04}], "forming": [{"bond": "P–H", "length_Å": 1.499, "order": 0.69}], "moving_hydrogen's_intrinsic_charge_e": 0.07, "centre's_intrinsic_charge_e": 0.99, "atoms_Å": "P 0.000 0.000 0.000; C 1.099 -1.645 -1.896; C 1.079 -1.292 -0.615; H 1.795 -2.387 -2.267; H 0.415 -1.200 -2.610; H 1.774 -1.733 0.095; C -1.655 -0.338 2.159; C -0.454 -0.569 1.639; H -1.899 -0.640 3.171; H -2.429 0.158 1.586; H 0.321 -1.058 2.223; C -1.009 1.782 -1.331; C -1.303 0.486 -1.058; H -1.704 2.296 -2.013; H 0.419 1.425 -0.203; H -2.120 -0.149 -1.397"}}, "rates": {"method": "Transition-state theory for this one path, with no tunnelling or recrossing. It's capped where the step or its reverse would outrun the collisions of hard spheres 5 Å across. It's the forward rate alone, in the high-pressure limit, so a small molecule at a reactor's pressure can be far slower, and a surface far faster. The rates aren't checked against measurements, and an error of 10 kJ/mol changes one 8-fold at 300 °C. The methods share their entropies, whose error can be tenfold too, and isn't in the spread.", "200 °C": {"log10_of_the_rate_per_s": {"ωB97M-V": -19.6, "PBE0-D3(BJ)": -18.0, "r²SCAN-D4": -17.2, "ωB97M(2)": -19.6, "CCSD(T)": -19.5}, "spread_across_methods_in_powers_of_ten": 2.4, "in_ωB97M-V": {"set_by": "the saddle", "ΔH_kJ_per_mol": 292, "log10_of_the_prefactor_of_exp(−ΔH/RT)_per_s": 12.7}}, "300 °C": {"log10_of_the_rate_per_s": {"ωB97M-V": -13.8, "PBE0-D3(BJ)": -12.5, "r²SCAN-D4": -11.9, "ωB97M(2)": -13.8, "CCSD(T)": -13.8}, "spread_across_methods_in_powers_of_ten": 2.0, "in_ωB97M-V": {"set_by": "the saddle", "ΔH_kJ_per_mol": 292, "log10_of_the_prefactor_of_exp(−ΔH/RT)_per_s": 12.8}}, "400 °C": {"log10_of_the_rate_per_s": {"ωB97M-V": -9.8, "PBE0-D3(BJ)": -8.7, "r²SCAN-D4": -8.1, "ωB97M(2)": -9.8, "CCSD(T)": -9.8}, "spread_across_methods_in_powers_of_ten": 1.7, "in_ωB97M-V": {"set_by": "the saddle", "ΔH_kJ_per_mol": 292, "log10_of_the_prefactor_of_exp(−ΔH/RT)_per_s": 12.8}}}, "species": [{"species": "P(vinyl)3", "name": "trivinylphosphine", "formula": "C6H9P", "spin": "singlet", "starts_relaxed": {"by the learned potential": 48, "by DFT, until clearly higher": 3}, "in_PBE0-D3(BJ)": {"bonds_to_the_centre": [{"ligand": "vinyl", "count": 3, "distances_Å": {"P–C": 1.812}, "bond_order": 0.98, "relaxed_force_constant_N_per_m": 297, "ligand's_intrinsic_charge_e": -0.21}], "angles_degrees": {"C–P–C": [99, 102]}, "centre's_charge_e": {"intrinsic": 0.6, "Bader": 1.71}, "dipole_moment_D": 1.04, "highest_filled_level_eV": -6.33, "orbital_gap_eV": 5.71, "zero_point_energy_kJ_per_mol": 339.0, "entropy_at_298_K_J_per_mol_K": 381, "strongest_harmonic_infrared_bands_[cm⁻¹,km/mol]": [[621, 25], [687, 30], [956, 65], [1008, 62], [1430, 21]], "atoms_Å": "P 0.000 0.000 0.000; C 0.551 -1.763 -2.114; C 0.627 -1.492 -0.816; H 1.019 -2.647 -2.532; H 0.025 -1.113 -2.804; H 1.179 -2.163 -0.162; C -2.119 -0.508 1.769; C -0.881 -0.783 1.377; H -2.546 -0.971 2.651; H -2.748 0.192 1.230; H -0.279 -1.479 1.957; C -1.494 1.687 -1.578; C -1.370 0.460 -1.090; H -2.315 1.961 -2.233; H -0.775 2.463 -1.338; H -2.099 -0.310 -1.338"}}, {"species": "PH(vinyl)2", "name": "divinylphosphine", "formula": "C4H7P", "spin": "singlet", "starts_relaxed": {"by the learned potential": 32, "by DFT, until clearly higher": 3}, "in_PBE0-D3(BJ)": {"bonds_to_the_centre": [{"ligand": "H", "count": 1, "distances_Å": {"P–H": 1.422}, "bond_order": 0.94, "relaxed_force_constant_N_per_m": 322, "ligand's_intrinsic_charge_e": -0.01}, {"ligand": "vinyl", "count": 2, "distances_Å": {"P–C": 1.814}, "bond_order": 1.0, "relaxed_force_constant_N_per_m": 298, "ligand's_intrinsic_charge_e": -0.21}], "angles_degrees": {"C–P–C": [101], "C–P–H": [96, 98]}, "centre's_charge_e": {"intrinsic": 0.4, "Bader": 1.63}, "dipole_moment_D": 1.07, "highest_filled_level_eV": -6.7, "orbital_gap_eV": 6.09, "zero_point_energy_kJ_per_mol": 249.0, "entropy_at_298_K_J_per_mol_K": 337, "strongest_harmonic_infrared_bands_[cm⁻¹,km/mol]": [[817, 29], [909, 47], [958, 34], [1001, 34], [2370, 63]], "atoms_Å": "P 0.000 0.000 0.000; H -0.113 1.375 0.346; C 0.033 -0.256 -2.796; C 0.561 0.281 -1.702; H -0.858 -0.873 -2.757; H 0.480 -0.101 -3.771; H 1.466 0.879 -1.785; C -2.351 -1.391 0.292; C -1.765 -0.338 -0.261; H -1.796 -2.080 0.920; H -3.405 -1.602 0.142; H -2.336 0.334 -0.896"}}, {"species": "C2H2", "name": "acetylene", "formula": "C2H2", "smiles": "C#C", "spin": "singlet"}], "run_times": ["search over shapes, conformers and spins, with the learned potential OrbMol-v2, 3 runs (4 to 16 atoms): 14 to 79 s each on 4 vCPUs (AMD EPYC).", "PBE0-D3(BJ) relaxations and vibrations, in our DFT code (16 atoms): 109 s on 8 vCPUs (AMD EPYC).", "single points in four functionals, with PBE0's charges and bond orders, in our DFT code, 2 runs (16 atoms): 96 to 139 s each on 8 vCPUs (AMD EPYC).", "PBE0-D3(BJ) relaxations and vibrations, in our DFT code, 2 runs (4 to 12 atoms): 8 to 106 s each on 4 vCPUs (AMD EPYC).", "single points in four functionals, with PBE0's charges and bond orders, in our DFT code, 2 runs (4 to 12 atoms): 18 to 90 s each on 4 vCPUs (AMD EPYC).", "CCSD(T) in a triple-zeta basis, and MP2 in a quadruple-zeta one, in our DFT code, 3 runs (12 to 16 atoms): 41 to 121 s each on 16 vCPUs (AMD EPYC).", "CCSD(T) in a triple-zeta basis, and MP2 in a quadruple-zeta one, in our DFT code (4 atoms): 8 s on 4 vCPUs (AMD EPYC).", "search for the saddle point, with the learned potential OrbMol-v2 (16 atoms): 326 s on 4 vCPUs (AMD EPYC).", "PBE0-D3(BJ) saddle search and vibrations, in our DFT code (16 atoms): 89 s on 8 vCPUs (AMD EPYC)."]}